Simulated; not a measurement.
{"conductor": "NiAl (CsCl type)", "boundary": "Σ5 (310)[001] symmetric tilt boundary", "disorientation_deg": 36.9, "guest": "C as an interstitial", "series": ["The resistance that guests add to the Σ5 (310)[001] symmetric tilt boundary of NiAl (CsCl type)", "The resistance that C adds to conductors' grain boundaries"], "method": "Landauer transmission at zero bias between two semi-infinite perfect crystals, from plane-wave PAW DFT in our DFT code, in r²SCAN, PBEsol and LAK (the meta-GGA of Lebeda, Aschebrock and Kümmel), all on one structure. The junction's potential comes from a slab of 111 atoms, with about 15 Å or more of each crystal, k-points that span 38 Å or more, a Gaussian smearing of 0.1 eV and no search for lower electronic states. The program then solved that slab again with Fermi–Dirac occupations at 300 K, on k-points that it chose for an error of 1% in the resistance (280 inequivalent ones in r²SCAN, where the table of runs counts the first run's). Each crystal's potential comes from a bulk run of its own. The plane waves fade out smoothly around 480 eV in r²SCAN, 390 eV in PBEsol and 570 eV in LAK. The conductance per area, G, is averaged over the electrons' energies at 300 K, with the atoms at rest, and is summed over 1,137 inequivalent k-points in r²SCAN, which the program refined. With G₁ and G₂ the perfect crystals' ballistic conductances, the specific resistance is 1/G − (1/G₁ + 1/G₂)/2, a formula that takes the arriving electrons' directions to be randomised. 1 fΩ m² is 10⁻¹⁵ Ω m². Those sizes and methods are of the cell with 3.86 guests per nm². The clean boundary has the same cutoffs, in its own repeat.", "structure_found_by": "The clean boundary is flat, ordered and at 0 K. 664 trials on interatomic potentials, ranked by the learned potential PET-MAD, proposed its forms, at the crystal's own composition. r²SCAN relaxed the best in a periodic bicrystal, whose boundaries are about 13 Å apart, and this is the lowest that ended soundly, or the simplest that ties with it. It was then set between two perfect crystals at r²SCAN's lattice, which were held at the offset of that bicrystal's grains, and r²SCAN relaxed the 19 Å between them again, in a slab with about 7 Å or more of each. At 1.29 guests per nm², a learned potential proposed the guest's sites, r²SCAN relaxed 6 of them, and the lowest sound one was taken. Each denser cell starts from that site in a smaller repeat, with no new search, so it needn't be the lowest form at its coverage, and whether it would form wasn't calculated. Every cell was relaxed as a bicrystal with guests at one of its two boundaries, whose grains could part and slide, and then between perfect crystals as the clean one was. The guests are an ordered array, and not a random one. The dilute guest had no moment over 0.1 μB, so no cell has spin.", "tests": "On 15 ordered grain boundaries in 11 conductors, 25 Å of each crystal in the slab changed the resistance by at most 0.5%. Relaxing a region about 10 Å thicker around each of those boundaries changed its resistance by at most 2%. As a second code, SIESTA with TBtrans repeated 200 of our smaller ordered boundaries in PBEsol, on the same structures and by the same formula. Of those, 95 had a guest, and 183 were drawn at random. It gave no result on 2 more. Our DFT code's whole resistance differed from SIESTA's by a median 1.3%, and by at most 20%. In seven null tests, in which the guest was the host's own atom in a shaken supercell, the resistance came within 1.5% of the clean boundary's, and our margin for a real change is twice that. Without the refined run, what the guests add in the main method moved by a median 0.2% of the clean boundary's resistance, and by at most 3%, in 51 cells of 19 cases. A null test at copper's coherent twin was then 3.6% off, so without that run the margin is 7% at a boundary that reflects under a tenth.", "lab_check": "We found no usable measurement of what a known amount of an impurity adds to a boundary's resistance. On elemental metals' clean boundaries this method missed its lab check, as in earlier studies, since real polycrystals resisted up to several times as much.", "the_dilute_site": {"about": "In r²SCAN, PBEsol and RPBE, on r²SCAN's structures, scaled to each method's lattice, at a fixed length and at 0 K. A negative energy favours the boundary over the guest's lowest such site in the bulk. In 20 tests, twice the area moved such an energy by about 0.04 eV on average (3 to 6% of the mean size), and by 0.2 eV at most. The lab check above isn't of these energies.", "sort": "an added atom", "distance_from_the_boundary's_plane_A": 0.0, "segregation_energy_eV": {"r²SCAN": -2.0, "PBEsol": -1.96, "RPBE": -1.57}}, "by_coverage": [{"guests_per_nm2": 1.29, "guests'_spacing_along_their_rows_and_between_those_A": [8.6, 9.0], "results": {"r²SCAN": {"specific_resistance_fOhm_m2": 0.718, "conductance_per_fOhm_m2": 0.5823, "perfect_crystal's_ballistic_conductance_per_fOhm_m2": 1.0, "percent_of_channels_reflected": 41.8, "program's_estimate_of_the_k_sum's_error_in_the_conductance_percent": 0.8}, "PBEsol": {"specific_resistance_fOhm_m2": 0.698, "conductance_per_fOhm_m2": 0.5911, "perfect_crystal's_ballistic_conductance_per_fOhm_m2": 1.01, "percent_of_channels_reflected": 41.3, "program's_estimate_of_the_k_sum's_error_in_the_conductance_percent": 0.8}, "LAK": {"specific_resistance_fOhm_m2": 0.742, "conductance_per_fOhm_m2": 0.5734, "perfect_crystal's_ballistic_conductance_per_fOhm_m2": 0.998, "percent_of_channels_reflected": 42.5, "program's_estimate_of_the_k_sum's_error_in_the_conductance_percent": 0.9}}, "clean_boundary's_specific_resistance_fOhm_m2": {"r²SCAN": 0.574, "PBEsol": 0.556, "LAK": 0.594}, "added_resistance_fOhm_m2": {"r²SCAN": 0.144, "PBEsol": 0.142, "LAK": 0.147}, "added_as_percent_of_the_clean": {"r²SCAN": 25, "PBEsol": 26, "LAK": 25}, "agreement": "All 3 methods with a value have it raise the resistance, by 25% to 26%.", "in_r²SCAN": {"guest's_neighbours_within_1.25_times_its_shortest_bonds_A": {"Ni": [2.05, 2.05, 2.05, 2.05, 2.1, 2.1], "Al": [2.21, 2.21]}, "widening_over_the_clean_boundary_A": 0.04, "grains'_slide_from_the_start_A": 0.0, "largest_change_in_a_distance_under_3.5_A_from_the_start_A": 0.01, "guest's_Bader_charge_e": "left out, as the program doubted its basins"}}, {"guests_per_nm2": 3.86, "guests'_spacing_along_their_rows_and_between_those_A": [2.9, 9.0], "results": {"r²SCAN": {"specific_resistance_fOhm_m2": 0.896, "conductance_per_fOhm_m2": 0.5277, "perfect_crystal's_ballistic_conductance_per_fOhm_m2": 1.0, "percent_of_channels_reflected": 47.3, "program's_estimate_of_the_k_sum's_error_in_the_conductance_percent": 0.6}, "PBEsol": {"specific_resistance_fOhm_m2": 0.878, "conductance_per_fOhm_m2": 0.5341, "perfect_crystal's_ballistic_conductance_per_fOhm_m2": 1.01, "percent_of_channels_reflected": 46.9, "program's_estimate_of_the_k_sum's_error_in_the_conductance_percent": 0.7}, "LAK": {"specific_resistance_fOhm_m2": 0.912, "conductance_per_fOhm_m2": 0.5223, "perfect_crystal's_ballistic_conductance_per_fOhm_m2": 0.998, "percent_of_channels_reflected": 47.6, "program's_estimate_of_the_k_sum's_error_in_the_conductance_percent": 0.6}}, "clean_boundary's_specific_resistance_fOhm_m2": {"r²SCAN": 0.574, "PBEsol": 0.556, "LAK": 0.594}, "added_resistance_fOhm_m2": {"r²SCAN": 0.321, "PBEsol": 0.323, "LAK": 0.318}, "added_as_percent_of_the_clean": {"r²SCAN": 56, "PBEsol": 58, "LAK": 53}, "agreement": "All 3 methods with a value have it raise the resistance, by 53% to 58%.", "in_r²SCAN": {"guest's_neighbours_within_1.25_times_its_shortest_bonds_A": {"Ni": [2.06, 2.06, 2.06, 2.06, 2.15, 2.15], "Al": [2.24, 2.24]}, "widening_over_the_clean_boundary_A": 0.08, "grains'_slide_from_the_start_A": 0.01, "largest_change_in_a_distance_under_3.5_A_from_the_start_A": 0.17, "guest's_Bader_charge_e": "left out, as the program doubted its basins"}}], "the_boundary": {"about": "In r²SCAN, for the clean boundary in the periodic bicrystal. A bond joins unlike atoms within 3.1 Å. An atom is disturbed if its neighbours lie, as a root mean square, over a tenth of the shortest bond from their places in either grain.", "lattice_constants_A": [2.864, 2.864, 2.864], "energy_J_m2": 1.22, "excess_volume_A3_per_A2": 0.39, "repeat's_area_A2": 25.9, "the_boundary's_plane_is": "a mirror", "disturbed_atoms_per_nm2": 38.6, "net_bonds_missing_per_nm2": 15.4, "shortest_distances_A": {"bicrystal": {"Al–Al": 2.55, "Al–Ni": 2.41, "Ni–Ni": 2.36}, "bulk": {"Al–Al": 2.86, "Al–Ni": 2.48, "Ni–Ni": 2.86}}}, "structure_at_3.86_guests_per_nm2": {"guest's_place_among_the_atoms_between_counted_from_0": 22, "repeat_in_the_plane_A": [[2.8638, 0.0, 0.0], [0.0, 9.056, 0.0]], "lower_crystal": {"fills_the_heights_below_A": 3.358, "vectors_A": [[2.8638, 0.0, 0.0], [0.0, 9.056, 0.0], [0.0, -2.7168, 0.9056]], "atoms_A": [["Ni", 0.001, 5.43, 4.716], ["Al", 1.433, 4.525, 6.528]]}, "atoms_between_A": [["Al", 1.433, 3.621, 3.816], ["Ni", 0.001, 8.148, 3.802], ["Al", 1.433, 0.909, 4.709], ["Ni", 0.001, 5.432, 4.723], ["Al", 1.433, 7.243, 5.616], ["Ni", 0.001, 2.713, 5.631], ["Ni", 0.001, 0.008, 6.503], ["Al", 1.433, 4.525, 6.531], ["Ni", 0.001, 6.34, 7.436], ["Al", 1.433, 1.808, 7.441], ["Al", 1.433, 8.171, 8.304], ["Ni", 0.001, 3.616, 8.354], ["Al", 1.433, 5.413, 9.245], ["Ni", 0.001, 0.916, 9.271], ["Ni", 0.001, 7.258, 10.074], ["Al", 1.433, 2.729, 10.16], ["Al", 1.433, 9.022, 11.048], ["Ni", 0.001, 4.487, 11.117], ["Al", 1.433, 6.388, 11.826], ["Ni", 0.001, 1.759, 11.952], ["Al", 1.433, 3.705, 13.115], ["Ni", 0.002, 8.284, 13.115], ["C", 1.433, 0.838, 13.115], ["Ni", 0.002, 1.76, 14.279], ["Al", 1.433, 6.389, 14.404], ["Ni", 0.002, 4.488, 15.114], ["Al", 1.433, 9.023, 15.182], ["Al", 1.433, 2.729, 16.07], ["Ni", 0.002, 7.259, 16.156], ["Ni", 0.002, 0.917, 16.959], ["Al", 1.433, 5.413, 16.985], ["Ni", 0.002, 3.616, 17.877], ["Al", 1.433, 8.172, 17.926], ["Al", 1.433, 1.809, 18.79], ["Ni", 0.002, 6.341, 18.794], ["Al", 1.433, 4.526, 19.7], ["Ni", 0.002, 0.009, 19.727], ["Al", 1.433, 7.244, 20.614], ["Ni", 0.002, 2.714, 20.599], ["Al", 1.433, 0.91, 21.521], ["Ni", 0.002, 5.433, 21.507], ["Al", 1.433, 3.622, 22.415], ["Ni", 0.002, 8.149, 22.429]], "upper_crystal": {"fills_the_heights_above_A": 22.872, "vectors_A": [[-2.8638, 0.0, 0.0], [0.0, -9.056, 0.0], [0.0, 2.7168, 0.9056]], "atoms_A": [["Ni", 2.865, 3.62, 17.892], ["Al", 1.433, 4.525, 19.703]]}}, "run_times": ["r²SCAN relaxation between two leads, in our DFT code, 3 runs (74 to 223 atoms): 13 to 24 s each on one H200.", "r²SCAN relaxation of a bicrystal and its third vector, in our DFT code, 2 runs (168 to 169 atoms): 9 to 14 s each on one H200.", "r²SCAN transmission in our DFT code, 3 runs (110 to 331 atoms): 114 to 2,891 s each on one H200.", "PBEsol transmission in our DFT code, 3 runs (110 to 331 atoms): 84 to 1,878 s each on one H200.", "LAK transmission in our DFT code, 3 runs (110 to 331 atoms): 125 to 4,098 s each on one H200.", "r²SCAN relaxation of a bicrystal and its third vector, in our DFT code, 2 runs (56 to 57 atoms): 21 to 108 s each on 16 vCPUs (AMD EPYC)."]}